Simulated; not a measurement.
{"formula": "CsAuCl2", "space_group": "P6_3/mmc", "property": "orbital make-up of the electronic states", "method": {"name": "r²SCAN+rVV10, with Löwdin's projections of the states", "program": "our DFT code", "known_error": "In our tests on 61 crystals, our DFT code and VASP agreed within 0.05 eV on a centre and 1 point on a share nine times in ten, but another choice of orbitals often changes a share by 10 to 60% of itself, and typically moves a centre by 0.1 eV, or by 0.3 for an early metal's d and 0.7 for a metal's p."}, "notes": ["Our DFT code projects the states on free atoms' orbitals, made orthogonal by Löwdin's method, and our own script averages over energy, so counts and shares are approximate.", "A shell's centre is the mean energy of the middle 80% of its filled states, over all its element's atoms, and its marks are the means around their 10% and 90% points. Its count includes its share of the bonds, so a formally empty shell has one too.", "Energies are from the valence-band top, and states are counted down to −12 eV, or −17 for Cs 5p and Cl 3p. A shell may have gaps between its marks, so its centre is a mean and needn't be a level. Weight in a distant band can pull a mark far out, and the centre too.", "The shares of the highest filled and the lowest empty state are means over any states that are degenerate with them. Those within 0.3 eV can differ, since a flatter band nearby can outweigh that state.", "The empty d shell of Cs isn't projected on, so the other atoms' shares take in part of that weight.", "These states are calculated without spin–orbit coupling, which would split Au 5d and Cs 5p.", "The remaining notes are on the crystal's structure and ground state.", "In our tests on compounds of Rh, Ir, Pd, Pt or Au with oxygen or a halogen, the gap in r²SCAN+rVV10 was typically 30 to 50% narrower than HSE06's, which may itself be too wide.", "With spin–orbit coupling a gap in r²SCAN+rVV10 is usually too narrow, so it needn't be nearer the real one than the gap without."], "caution": "Some of these results are doubtful; see the notes after them.", "structure": {"cell": {"a": 5.605, "c": 13.879}, "sites": [["Cs", "2a", 0, 0, 0], ["Au", "2c", "1/3", "2/3", 0.25], ["Cl", "4f", "1/3", "2/3", 0.0868]], "relaxed_in": "r²SCAN+rVV10", "starting_structure": "a calculated one, made by putting other elements into a structure from the Materials Project or the Crystallography Open Database and relaxing it with the learned potential PET-OMat"}, "values": {"filled_shells": {"Cs 5p": {"electrons_per_atom": 6.0, "centre_eV": -6.7, "lower_mark_eV": -6.8, "upper_mark_eV": -6.4}, "Au 5d": {"electrons_per_atom": 9.6, "centre_eV": -1.47, "lower_mark_eV": -3.5, "upper_mark_eV": -0.2}, "Cl 3p": {"electrons_per_atom": 5.6, "centre_eV": -2.09, "lower_mark_eV": -4.2, "upper_mark_eV": -0.2}}, "shares_within_0.3_eV_of_the_valence_band_top_percent": {"Cl 3p": 52, "Au 5d": 45, "the rest": 2}, "shares_within_0.3_eV_of_the_conduction_band_bottom_percent": {"Cl 3p": 17, "Au 5d": 12, "the rest": 71}, "shares_of_the_highest_filled_state_percent": {"Cl 3p": 56, "Au 5d": 42, "the rest": 1}, "shares_of_the_lowest_empty_state_percent": {"Cl 3p": 15, "Au 5d": 13, "the rest": 72}}, "ground_state": {"method": "r²SCAN+rVV10", "program": "our DFT code", "energy_above_hull_meV_per_atom": 167, "magnetic_order": "none"}, "notes_on_the_results": {"notes": ["The highest energy at which Cs 5p holds most of the states is −6.60 eV, and the next band begins 1.60 eV above that.", "The rest of the states lies in shells that aren't named, such as most elements' outer s, or in no orbital, as between the atoms. At the conduction-band bottom it is so large that the named shells are a poor description. Most metals' empty p shells aren't projected on, so their neighbours' counts and shares take in part of that weight."]}, "run_times": {"this_property": ["Our DFT code, r²SCAN+rVV10 single point with density of states (8 atoms, 75 k-points, 576-point k-mesh for the density of states): 15 s on 16 vCPUs (Intel Xeon)."]}}